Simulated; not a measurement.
{"formula": "Y2Ag3In", "space_group": "Fmmm", "property": "electric field gradients and quadrupole couplings", "method": {"name": "r²SCAN", "program": "dft", "known_error": "In our tests on 74 crystals, 83 quadrupole couplings of various elements lay typically 10% from the measured ones, and within 25% four times in five, though small ones can be far off."}, "notes": ["The gradients are for atoms at rest. Vzz is the tensor's principal value of largest size. A coupling is the size of eQVzz/h, for the isotope's tabulated quadrupole moment Q (Stone, IAEA, INDC(NDS)-0833, 2021). A site's number counts its element's sites in the structure's order.", "Spin–orbit coupling is left out, which can move the gradients at and beside In. In our tests it moved some heavy elements' by next to nothing, and Bi's in Bi₂Se₃ by over half."], "caution": "Some of these results are doubtful; see the notes after them.", "values": {"sites": {"Y1": {"Vzz_1e21_V_per_m2": null}, "Y2": {"Vzz_1e21_V_per_m2": -0.95, "asymmetry": 0.02}, "Ag1": {"Vzz_1e21_V_per_m2": 10.4, "asymmetry": 0.1}, "Ag2": {"Vzz_1e21_V_per_m2": 14.0, "asymmetry": 0.06}, "In": {"Vzz_1e21_V_per_m2": 19.9, "asymmetry": 0.03, "Vzz_axis": "along a", "isotope": "115In", "quadrupole_coupling_size_MHz": 372, "highest_NQR_line_MHz": 61.9}}}, "structure": {"cell": {"a": 6.821, "b": 9.564, "c": 16.644}, "sites": [["Y", "8f", 0.25, 0.25, 0.25], ["Y", "8g", 0.244, 0, 0], ["Ag", "8i", 0, 0, 0.1668], ["Ag", "16m", 0, 0.2492, 0.0828], ["In", "8i", 0, 0, 0.3343]], "relaxed_in": "r²SCAN", "starting_structure": "a calculated one from the Alexandria database"}, "ground_state": {"method": "r²SCAN", "program": "dft", "energy_above_hull_meV_per_atom": 58, "magnetic_order": "none"}, "notes_on_the_results": {"notes": ["In 10²¹ V/m², Vzz comes out as −0.55 (asymmetry 0.87) at Y1. That isn't given as a value, since it changes much with the k-points.", "By Löwdin's projections, In's p orbital along the axis of Vzz holds 0.82 electrons, and the two across it 1.02 each on average. These counts move charge from anions to cations, so they compare only between sites with like neighbours, and to about 0.03 electron. In our tests an imbalance of under 0.2 electron followed the gradient poorly.", "At Y2, Ag1 and Ag2, a coarser mesh of k-points may change the gradient by up to a quarter, or by 0.04 × 10²¹ V/m² where it is small.", "Where the asymmetry is near 1, Vzz's sign and axis say little."]}, "run_times": {"this_property": ["r²SCAN single point with electric field gradients, 2 runs (12 atoms): 10 s (324 k-points) and 39 s (720 k-points) on 16 vCPUs.", "r²SCAN single point (12 atoms, 324 k-points): 13 s on 16 vCPUs (AMD EPYC).", "Together these used 17 vCPU-minutes."]}}